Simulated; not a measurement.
{"formula": "TiCrFeGa", "space_group": "F-43m", "property": "magnetic ground state among collinear orders", "method": {"name": "r²SCAN", "program": "dft", "known_error": "On insulators without a U in our tests, it told rightly whether a magnet has a net moment or is an antiferromagnet in 124 of 135, missed measured ordered moments by 0.4 μB on average, and gave an order to 9 of 22 that really have none. Its competing phases and elements may have used any of our builds. Put on one zero, their energies agreed within 0.13 meV per atom in nine of ten, but about one magnetic run in fifty ended in another state."}, "notes": ["The moments are spins alone, and a site's is that within a sphere whose radius is about 0.4 of its atom's shortest bond.", "r²SCAN puts the magnetic metals Cr, Fe and Co too low in energy beside many of their compounds, so one that has been made can seem unstable, most of all where that element is among its competing phases."], "caution": "Some of these results are doubtful; see the notes after them.", "values": {"magnetic_order": "ferromagnetic", "kind_of_order_is_decided_in_this_method": true, "net_moment_μB_per_formula_unit": 3.0, "magnetisation_T": 0.66, "site_moments_μB": {"Ti": -0.15, "Cr": 3.01, "Fe": -0.1, "Ga": -0.03}, "list_of_orders": [{"order": "parallel spins", "energy_meV_per_magnetic_atom": 0}, {"order": "spins opposed in 5/6 of the Cr–Fe pairs at 2.98 Å (0.5 μB on Fe)", "energy_meV_per_magnetic_atom": 199}, {"order": "spins opposed in 7/12 of the Cr–Fe pairs at 2.98 Å (0.2 to 0.6 μB on Fe)", "energy_meV_per_magnetic_atom": 237}, {"order": "spins opposed in half of the Cr–Fe pairs at 2.98 Å (0.7 μB on Fe)", "energy_meV_per_magnetic_atom": 256}]}, "structure": {"cell": {"a": 5.953}, "sites": [["Ti", "4a", 0, 0, 0], ["Cr", "4c", 0.25, 0.25, 0.25], ["Fe", "4d", 0.75, 0.75, 0.75], ["Ga", "4b", 0.5, 0.5, 0.5]], "relaxed_in": "r²SCAN", "starting_structure": "a calculated one from the Open Quantum Materials Database"}, "ground_state": {"method": "r²SCAN", "program": "dft", "energy_above_hull_meV_per_atom": 58}, "notes_on_the_results": {"notes": ["By their coarse meshes of k-points, the list's energies can be several meV off.", "This is the lowest state found from 14 collinear starts. The list's distances and energies, per Cr, are from rougher runs with fewer k-points, on the structure relaxed from parallel spins. With the two compared states relaxed and with the full k-points, the best other state of short period (spins opposed in half of the pairs at 2.98 Å) lies 250 meV per Cr higher. An order that turns over less often, as with two layers up and two down, or unevenly, as with one spin in four, lies closer to parallel spins, at +199 meV per Cr in the rougher runs, but isn't counted as the best other state. At least one more order whose period is longer than the shortest in its direction lies closer too, and isn't counted either. The list leaves out further states, from +315 up.", "Calculated moments can open a gap as narrow as this crystal's in one that is really a metal, as r²SCAN's do in TaSe₂, though a real gap may also be wider."]}}